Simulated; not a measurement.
{"formula": "PdAu4Zn", "space_group": "C2/m", "property": "relaxed structure and formation energy", "method": {"name": "r²SCAN", "program": "dft", "known_error": "On alloys and other crystals with few anions or none in our tests, it missed measured formation enthalpies by 0.05 eV per atom and volumes by 1.5% on average. Its competing phases and elements may have used any of our builds. Put on one zero, their energies agreed within 0.13 meV per atom in nine of ten, but about one magnetic run in fifty ended in another state."}, "notes": ["A learned potential took the relaxation's first steps, and DFT finished it. No distortion of lower symmetry was looked for, except any that an order of spins or orbitals brings, so the crystal may be unstable against one.", "The values with spin–orbit coupling rest on a further run, with no atom moved. All the others leave it out.", "The hull is built from a list of measured and predicted phases of these elements, in the same method. Most of those were relaxed by a learned potential and then loosely by DFT, which in a few left the potential's cell as it was.", "In our tests the cohesive energies of 22 transition metals missed by 0.4 eV per atom on average, and a compound carries its elements' errors in proportion.", "The states at the Fermi level are averaged over about 0.1 eV.", "A label such as Au1 counts that element's sites, in the structure's order.", "The formation energy is relative to fcc Pd (ferromagnetic in r²SCAN, unlike the real metal; the moments lower that metal by about 10 meV per Pd atom), fcc Au and hcp Zn.", "Our list of phases has no other structure of this formula, so none was compared."], "structure": {"cell": {"a": 9.103, "b": 4.016, "c": 5.704, "beta": 108.9}, "sites": [["Pd", "2a", 0, 0, 0], ["Au", "4i", 0.3345, 0, 0.6676], ["Au", "4i", 0.3391, 0, 0.1742], ["Zn", "2c", 0, 0, 0.5]], "relaxed_in": "r²SCAN", "before_relaxation": {"source": "a calculated one from the Alexandria database", "space_group": "C2/m", "cell": {"a": 9.177, "b": 4.1, "c": 5.72, "beta": 108.98}, "sites": [["Pd", "2a", 0, 0, 0], ["Au", "4i", 0.3339, 0, 0.6677], ["Au", "4i", 0.3386, 0, 0.1732], ["Zn", "2c", 0, 0, 0.5]]}}, "values": {"formation_energy_eV_per_atom": -0.176, "energy_above_hull_meV_per_atom": 32, "cohesive_energy_eV_per_atom": 3.39, "band_gap_eV": 0.0, "states_at_fermi_level_per_eV_per_atom": 0.24, "unenhanced_sommerfeld_coefficient_mJ_per_K2_per_mol_of_atoms": 0.57, "density_g_per_cm3": 16.16, "volume_Å3_per_atom": 16.44, "magnetic_order": "none", "formation_energy_with_spin_orbit_eV_per_atom": -0.183, "band_gap_with_spin_orbit_eV": 0.0, "states_at_fermi_level_with_spin_orbit_per_eV_per_atom": 0.26, "dimensions_of_bonding": 3, "is_polar": false, "nearest_neighbours_Å": {"Au–Zn": 2.8, "Au–Au": 2.81, "Pd–Au": 2.84}, "neighbours": {"Pd": "10 Au (4 at 2.84, 4 at 2.85 and 2 at 2.92 Å) and 2 Zn at 2.85 Å [cuboctahedron]", "Au1": "7 Au at 2.81 to 2.88 Å, 2 Pd at 2.84 Å and 3 Zn (2 at 2.85 and 1 at 2.88 Å) [cuboctahedron]", "Au2": "2 Zn at 2.80 Å, 7 Au at 2.81 to 2.92 Å and 3 Pd (2 at 2.85 and 1 at 2.92 Å) [cuboctahedron]", "Zn": "10 Au (4 at 2.80, 4 at 2.85 and 2 at 2.88 Å) and 2 Pd at 2.85 Å [cuboctahedron]"}, "lowest_mixture_of_other_formulas": [{"formula": "PdAu2Zn", "space_group": "P4/mmm", "share_of_atoms": 0.667, "formation_energy_eV_per_atom": -0.312, "structure_is_from": "Alexandria"}, {"formula": "Au", "share_of_atoms": 0.333}], "energy_above_that_mixture_meV_per_atom": 32}, "notes_on_the_results": {"notes": ["No lower state came from starting with parallel or opposed spins."]}, "run_times": {"relaxation_and_ground_state": ["The learned potential PET-MAD, first guess at the structure, which DFT may not use (6 atoms): 14 s on 4 vCPUs (Intel Xeon).", "r²SCAN single point, 6 runs (6 atoms): from 11 s (96 k-points, spin-polarised) to 24 s (972 k-points) on 4 vCPUs (AMD EPYC), summing to 1.7 min.", "r²SCAN single point, 4 runs (12 atoms, 144 k-points, spin-polarised, light settings): 9 to 19 s each on 16 vCPUs (AMD EPYC), summing to 52 s.", "r²SCAN relaxation, 2 runs (6 atoms): 10 s (420 k-points, 7 steps) and 17 s (972 k-points, 4 steps) on 16 vCPUs (AMD EPYC).", "r²SCAN single point with band energies (6 atoms, 480 k-points, bands at 596 k-points): 12 s on 16 vCPUs (AMD EPYC).", "r²SCAN single point with density of states (6 atoms, 240 k-points, 1,920-point k-mesh for the density of states): 7 s on 16 vCPUs (AMD EPYC).", "r²SCAN+SOC single point with density of states (6 atoms, 240 k-points, 1,920-point k-mesh for the density of states): 36 s on 16 vCPUs (AMD EPYC).", "Together these used 43 vCPU-minutes."]}}